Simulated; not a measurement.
{"film": "amorphous Ga–Zn oxide (Ga:Zn = 2:1)", "defect": "two H in an oxygen vacancy", "method": "Plane-wave PAW DFT in VASP 6.6.1, with the potentials In_d, Ga_d_GW, Zn, O and H, at 450 eV, in a periodic amorphous cell of about 72 metal atoms, made self-consistent at the one k-point (¼, ¼, ¼). Each run begins with a rough one in PBEsol, which in a charged cell gives a BRMIX warning, as it starts from neutral atoms. Every run is a single point at a structure that r²SCAN relaxed in our DFT code, in a cell that a learned potential had quenched. A defect's structure is a minimum from a search about one site. It needn't be the lowest there, nor its charge the stable one. The cell has one defect for about 100 O, and a uniform background cancels any charge. Its O are matched to the perfect film's by the least movement, which also names any vacant site, and a distance from the defect is from the nearest of that site and its H. r²SCAN and LAK are meta-GGAs, and HSE06 is a screened hybrid. A shift is a core electron's binding energy, as XPS sees it, less its element's mean in the perfect cell. An initial-state shift has no hole, and is that of the depth of r²SCAN's 1s level, for the metals too. A shift with the hole comes from the cost in total energy of taking an electron from one atom's O 1s, In 3d, Ga 2p or Zn 2p shell and out of the cell, while the valence electrons relax, without spin, and the atoms and the other core electrons are held. That cost less the 1s level's depth is set against its mean over eight O, or two atoms of that metal, drawn at random from the perfect cell, and the difference is added to the initial-state shift. A defect's cell is aligned with the perfect one on the levels of the half of the atoms that lie furthest from the defect. The atoms described are any hydroxyl's O, the nearest metal to any H on metal and, where electrons are trapped, the nearby metal or pair of metals whose spheres gain most s electrons in r²SCAN. Beside an H, those must also match the metals that hold the electrons in our DFT code. If that leaves no O or no metal, the most changed one is added, which is that within 4 Å whose 1s level the defect moves most, up or down. In, Ga and Zn count as bonded to O within 2.65, 2.35 and 2.5 Å, and to H within 2.45, 2.2 and 2.25, and H to O within 1.3.", "film's_making": "The film is modelled by 8 cubic, periodic and stoichiometric cells of 168 atoms, with no surface and no hydrogen of their own. A learned potential cooled each from a melt, at 10 K/ps from 1,900 to 700 K, at no pressure. r²SCAN relaxed the cells to zero pressure, though a cube keeps a shear stress of about 1 GPa, and aged them: it put a vacancy (neutral, and +2) or a proton at each O, or a hydride beside each metal atom, relaxed, undid that and relaxed again, and kept any form that was over 0.04 eV lower with no O–O or metal–metal bond. A wider search can still find lower ones. A sputtered or ALD film isn't made so, and its structure may differ.", "known_errors": "An initial-state shift can have the wrong sign beside a defect: in our first 450 or so defects, r²SCAN's hole added 0.4 to 1.0 eV at a hydroxyl, and took 0.3 to 1.0 eV from a metal with trapped electrons, 0.2 ± 0.1 from a hydride's metal and 0.1 ± 0.2 from an O beside a vacancy. Beside a charged defect that was alone, with no free carriers, the shifts would be roughly 0.2 eV higher for each positive charge and lower for each negative one, which can be 100% of them, and that isn't added. The few drawn atoms leave the zero of the shifts with a hole unsure by about 0.04 eV, or 8% of a shift of 0.5 eV. In five defects' cells, a cutoff of 600 eV or four k-points moved r²SCAN's shifts by at most 0.01 eV, or 2% of their mean size. Between gases, such shifts were within about 5% of those of PySCF with all electrons, though each metal had only two or three gases. No larger cell was tried, and no second code has repeated a film.", "lab_check": "Against hydroxyls' measured O 1s shifts in eight crystalline hydroxides and oxyhydroxides, r²SCAN's were 14% (0.16 eV) off on average, mostly too small, which passes our bar of 25%. LAK's and HSE06's were 12% off. In amorphous InGaZnO₄, ZnGa₂O₄ and ZnAl₂O₄, seven separations of O 1s from a metal's line, less the same in that metal's own oxide, were 92% (0.23 eV) off in r²SCAN, which misses that bar, though the sources themselves scatter by 0.1 to 0.3 eV. The shifts of metal–metal bonds in GaSe and InSe had the right sign and were 33% too small, but are too few for a test. No shift at a vacancy or a hydride was checked.", "series": "XPS shifts: pairs of H in oxygen vacancies in amorphous Ga–Zn oxide (Ga:Zn = 2:1)", "cell": {"name": "cell 2, site 156", "atoms_with_no_defect": "Ga48 Zn24 O96", "side_Å": 12.77, "film's_density_g/cm³": 5.08}, "charge": "+2", "hydrogen_is": "one H on metal and a hydroxyl", "metals_about_the_vacant_site_in_the_perfect_film": "Ga3", "atoms_within_4_Å_of_the_defect_or_described_below,_by_their_numbers_in_this_cell,_xyz_in_Å": "the vacant site: 0.35 -0.27 -0.32; H 167: 0.00 0.00 0.00; H 168: 2.36 -2.95 0.58; O 130: 2.53 -2.17 1.13; Ga 5: 1.27 -0.66 0.97; Ga 37: -1.58 -0.78 -0.49; O 159: 2.39 -4.99 0.49; O 150: 2.33 -0.60 -0.87; O 152: -0.36 -2.24 -1.06; Ga 38: 1.18 -1.73 -1.95; Zn 55: 3.31 -3.12 2.76; Zn 70: 4.16 -1.25 0.30; O 139: -0.01 -1.35 2.14; O 122: 2.27 -3.26 -1.98; O 96: -2.53 0.28 0.78; O 79: -0.27 2.19 1.64; Ga 20: 1.83 -4.96 -1.32; Ga 28: 0.96 -5.05 1.81; Zn 56: 0.46 2.86 -0.28; O 147: -2.09 0.04 -2.06; O 94: 4.63 -4.26 2.04; O 92: 1.73 -4.27 3.23; O 76: 1.56 2.09 -1.83; O 125: 2.26 0.56 1.98; Ga 44: -1.88 1.52 2.04; O 131: -1.43 2.72 -0.86; O 137: 5.01 -2.20 -1.09; Ga 16: 2.99 0.92 -1.76; O 123: -0.60 -4.13 1.33; Ga 19: 4.11 -5.71 1.04; O 80: 1.16 -0.77 -3.48; O 100: -2.42 -2.43 0.45; Ga 12: 1.36 2.13 2.47; Ga 39: -1.34 -2.59 2.03; Ga 24: 4.02 -2.81 -2.56; Ga 26: -1.92 1.87 -2.44; O 97: 0.03 -5.19 -1.15; O 91: 5.02 -0.56 1.83; Ga 2: -1.21 -3.88 -0.50; O 99: 2.07 3.09 0.94; O 107: 2.80 -2.12 4.31", "atoms": [{"line": "O 1s of atom 130", "is": "a hydroxyl's O", "neighbours_(and_how_many_O_each_metal_has)": "Ga at 1.98 Å (4 O), Zn at 2.04 Å (4 O), Zn at 2.05 Å (4 O); H at 0.974 Å", "from_the_defect_Å": 0.97, "in_the_perfect_film": "Ga at 1.81 Å (4 O), Zn at 1.91 Å (4 O), Zn at 1.94 Å (4 O)", "moved_from_there_Å": 0.11, "initial-state_shift_in_r²SCAN_eV": 1.43, "of_which_the_change_from_the_perfect_film_eV": 2.04, "shift_with_the_hole_eV": {"r²SCAN": 2.0, "LAK": 2.14, "HSE06": 2.05}}, {"line": "Ga 2p of atom 5", "is": "the nearest metal to an H on metal", "neighbours": "O at 1.87, 1.87, 1.98 and 2.12 Å; H at 1.73 Å; nearest metal Zn at 3.02 Å", "from_the_defect_Å": 1.63, "in_the_perfect_film": "O at 1.81, 1.84, 1.86 and 1.88 Å; nearest metal Zn at 2.99 Å", "moved_from_there_Å": 0.27, "initial-state_shift_in_r²SCAN_eV": 0.97, "of_which_the_change_from_the_perfect_film_eV": 1.17, "shift_with_the_hole_eV": {"r²SCAN": 0.73, "LAK": 0.81, "HSE06": 0.78}}], "other_atoms_within_4_Å": {"columns": "the atom (and its neighbours), its distance from the defect in Å, its initial-state shift in r²SCAN, and the change in that from the perfect film, in eV", "rows": ["Ga 37 (4 O and 1 H, was 5 O) 1.83 0.87 0.57", "O 159 (Ga3) 2.04 0.86 0.45", "O 150 (Ga3Zn, was Ga2Zn) 2.08 0.98 1.30", "O 152 (Ga3) 2.22 0.88 1.01", "Ga 38 (4 O, was 5 O) 2.34 0.77 0.79", "Zn 55 (4 O) 2.39 0.36 0.61", "Zn 70 (4 O) 2.50 0.82 0.92", "O 139 (Ga2Zn) 2.53 0.22 0.14", "O 122 (Ga3) 2.58 1.20 0.78", "O 96 (Ga3) 2.66 0.40 0.13", "O 79 (Ga2Zn) 2.75 -0.03 0.05", "Ga 20 (4 O) 2.80 0.63 0.38", "Ga 28 (4 O) 2.81 -0.01 0.19", "Zn 56 (5 O) 2.91 -0.12 0.04", "O 147 (Ga2Zn) 2.93 0.20 0.20", "O 94 (GaZn2) 3.00 0.33 0.25", "O 92 (Ga2Zn) 3.03 -0.24 0.18", "O 76 (Ga2Zn) 3.05 0.24 0.07", "O 125 (Ga3) 3.06 0.64 0.21", "Ga 44 (4 O) 3.16 0.05 0.03", "O 131 (Ga2Zn) 3.20 0.08 0.03", "O 137 (Ga2Zn) 3.22 0.54 0.38", "Ga 16 (4 O) 3.23 0.35 0.60", "O 123 (Ga3) 3.27 0.73 0.15", "Ga 19 (4 O) 3.30 0.26 0.22", "O 80 (Ga3) 3.30 0.34 0.56", "O 100 (Ga4) 3.46 0.89 0.40", "Ga 12 (4 O) 3.53 0.18 0.11", "Ga 39 (4 O) 3.55 0.73 0.17", "Ga 24 (4 O) 3.55 0.17 0.35", "Ga 26 (4 O) 3.62 -0.17 0.03", "O 97 (Ga3) 3.66 0.60 0.28", "O 91 (GaZn2) 3.79 0.05 0.25", "Ga 2 (5 O) 3.84 0.37 0.43", "O 99 (Ga2Zn2) 3.84 -0.11 0.03", "O 107 (Ga2Zn) 3.85 0.04 0.20"]}, "initial-state_shifts_in_r²SCAN_of_the_cell's_94_O_other_than_a_hydroxyl's": {"mean_change_from_the_perfect_film_of_the_21_within_4_Å_eV": 0.34, "greatest_eV": {"here": 1.2, "at_the_same_sites_in_the_perfect_film": 0.93}, "number_over_+0.8_eV": {"here": 10, "at_the_same_sites_in_the_perfect_film": 3}}, "rough_addition_to_the_shifts_beside_the_defect_if_it_were_alone,_with_no_background_or_free_carriers,_as_a_point_charge_in_the_film's_calculated_static_permittivity_eV": 0.51, "mean_seconds_for_one_hole_on_16_vCPUs,_with_the_last_two_starting_from_r²SCAN's_orbitals": {"the start in PBEsol": 258, "r²SCAN": 302, "LAK": 315, "HSE06": 2466}, "run_times": ["r²SCAN ground state, with core levels and field gradients, in VASP, 2 runs (168 to 169 atoms): 451 to 686 s each on 16 vCPUs (AMD EPYC, Intel Xeon).", "single points with a core hole in r²SCAN, then LAK, then HSE06, in VASP, 2 runs (169 atoms): 2,963 to 3,721 s each on 16 vCPUs (AMD EPYC, Intel Xeon).", "LAK ground state, with core levels and field gradients, in VASP (169 atoms): 882 s on 16 vCPUs (AMD EPYC).", "HSE06 ground state, with core levels and field gradients, in VASP (169 atoms): 2,932 s on 16 vCPUs (Intel Xeon)."]}